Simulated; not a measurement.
{"formula": "HfTcPtAl", "space_group": "F-43m", "property": "spin–orbit splittings at the band edges", "method": {"name": "r²SCAN with spin–orbit coupling", "program": "dft", "known_error": "In our tests on 11 semiconductors with no atom heavier than tellurium, r²SCAN's split-off energies were typically 5% under the measured ones (in Carrier and Wei, arXiv:cond-mat/0403409), while its gaps are usually too narrow, and its spin splittings have had only one test against measurement (Sakano et al., arXiv:1205.3005)."}, "notes": ["The bands, and so the gap, were made self-consistent with spin–orbit coupling, with no atom moved.", "Coordinates of k are in the reciprocal axes of the conventional cell.", "The remaining notes are on the crystal's structure and ground state.", "The ground state's two gaps alone don't show whether spin–orbit coupling has inverted the bands.", "In an intermetallic compound, boride, carbide or silicide of a transition metal, the gap in r²SCAN can be too wide as well as too narrow."], "caution": "Some of these results are doubtful; see the notes after them.", "values": {"r²SCAN_gap_without_the_coupling_eV": 0.12, "r²SCAN_gap_with_the_coupling_eV": 0.06, "valence_top_at": "near k = (0.03, 0.01, 0)", "conduction_bottom_at": "near k = (0.09, 0, 0)", "valence_spin_splitting_meV": 17, "conduction_spin_splitting_meV": 7}, "structure": {"cell": {"a": 6.316}, "sites": [["Hf", "4a", 0, 0, 0], ["Tc", "4c", 0.25, 0.25, 0.25], ["Pt", "4d", 0.75, 0.75, 0.75], ["Al", "4b", 0.5, 0.5, 0.5]], "relaxed_in": "r²SCAN", "starting_structure": "a calculated one from the Alexandria database"}, "ground_state": {"method": "r²SCAN", "program": "dft", "energy_above_hull_meV_per_atom": 21, "magnetic_order": "none"}, "notes_on_the_results": {"notes": ["In so narrow a gap the coupling may have inverted the bands, which this calculation doesn't check.", "Without the coupling, the valence edge at Γ is a threefold level. With it, the edge there is fourfold, counting spins, and a twofold level lies 288 meV lower. That is large beside the gap at that point, which is 158 meV with the coupling and 117 meV without it. So the bands are near an inversion, and it isn't counted as a split-off energy.", "Without the coupling, the conduction edge isn't a threefold level that lies clear of the other bands, so it gets no split-off energy.", "Spins at the valence edge: the band's two branches lie 17 meV apart. The edge lies 0.035 Å⁻¹ from Γ, where time reversal makes them meet, and 43 meV higher than the band there. That is more than the splitting, so the edge has been moved by something else, and no linear coefficient describes it.", "Spins at the conduction edge: the band's two branches lie 7.1 meV apart. The edge lies 0.093 Å⁻¹ from Γ, where time reversal makes them meet, and 56 meV lower than the band there. That is more than the splitting, so the edge has been moved by something else, and no linear coefficient describes it."]}, "run_times": {"this_property": ["r²SCAN+SOC single point with band energies (4 atoms, 6×6×6 k-mesh, with a search for the band edges over many further k-points): 15 s on 4 vCPUs (Intel Xeon)."]}}